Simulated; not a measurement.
{"formula": "CaZrPt", "space_group": "P4/nmm", "property": "Bader charges", "method": {"name": "r²SCAN, with Bader's analysis of the density", "program": "our DFT code", "known_error": "In our tests on over 100 crystals, our DFT code's and VASP's mean charges of an element differed by 0.01 e in the median, and by about 0.3 e at most, in perchlorates, where our DFT code's match a calculation with all the electrons."}, "notes": ["A Bader charge is not an oxidation state: in a salt it's usually smaller, and in an alloy it also counts how the atoms share the space.", "Our own script averages the atoms' charges, and gives any maximum of the density on a bond between two like atoms of a non-metal or metalloid to those atoms.", "Electrons between the atoms, as in an electride, count as an atom's unless the density has a maximum there.", "The values leave out spin–orbit coupling."], "structure": {"origin_choice": 2, "cell": {"a": 4.694, "c": 6.978}, "sites": [["Ca", "2c", 0.25, 0.25, 0.3753], ["Zr", "2a", 0.75, 0.25, 0], ["Pt", "2c", 0.25, 0.25, 0.813]], "relaxed_in": "r²SCAN", "starting_structure": "a calculated one from the Alexandria database"}, "values": {"mean_charges_e": {"Ca": 1.35, "Zr": 1.43, "Pt": -2.78}, "mean_basin_volumes_Å3": {"Ca": 16.8, "Zr": 16.8, "Pt": 43.3}}, "ground_state": {"method": "r²SCAN", "program": "our DFT code", "energy_above_hull_meV_per_atom": 17, "magnetic_order": "none"}, "run_times": {"this_property": ["Our DFT code, r²SCAN single point with Bader charges (6 atoms, 576 k-points): 15 s on 4 vCPUs (AMD EPYC)."]}}